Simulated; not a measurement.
{"formula": "Au2O(SeO3)2", "space_group": "Pba2", "property": "spin–orbit splittings at the band edges", "method": {"name": "r²SCAN with spin–orbit coupling", "program": "dft", "known_error": "In our tests on 11 semiconductors with no atom heavier than tellurium, r²SCAN's split-off energies were typically 5% under the measured ones (in Carrier and Wei, arXiv:cond-mat/0403409), while its gaps are usually too narrow, and its spin splittings have had only one test against measurement (Sakano et al., arXiv:1205.3005)."}, "notes": ["The bands, and so the gap, were made self-consistent with spin–orbit coupling, with no atom moved.", "Coordinates of k are in the reciprocal axes of the conventional cell.", "The remaining notes are on the crystal's structure and ground state.", "In our tests on compounds of Rh, Ir, Pd, Pt or Au with oxygen or a halogen, the gap in r²SCAN+rVV10 was typically 30 to 50% narrower than HSE06's, which may itself be too wide."], "caution": "Some of these results are doubtful; see the notes after them.", "structure": {"cell": {"a": 6.911, "b": 11.419, "c": 3.977}, "sites": [["Au", "4c", 0.1927, 0.0645, 0], ["Se", "4c", 0.1059, 0.3271, 0.2644], ["O", "2a", 0, 0, 0.6879], ["O", "4c", 0.0324, 0.2107, 0.0148], ["O", "4c", 0.1223, 0.6247, 0.3614], ["O", "4c", 0.1587, 0.4173, 0.9298]], "relaxed_in": "r²SCAN+rVV10", "starting_structure": "a calculated one from the Materials Project"}, "values": {"r²SCAN_gap_without_the_coupling_eV": 1.7, "r²SCAN_gap_with_the_coupling_eV": 1.72, "valence_top_at": "near k = (0, 0.33, 0.5)", "conduction_bottom_at": "near k = (0.04, 0, 0.5)", "valence_spin_splitting_meV": 20, "valence_spin_splitting_coefficient_α_eV_Å": 0.12, "conduction_spin_splitting_meV": 14, "conduction_spin_splitting_coefficient_α_eV_Å": 0.19}, "ground_state": {"method": "r²SCAN+rVV10", "program": "dft", "energy_above_hull_meV_per_atom": 5, "magnetic_order": "none"}, "notes_on_the_results": {"notes": ["r²SCAN's gap with the coupling, 1.72 eV, is well under HSE06's with spin–orbit coupling, 3.04, which can make the spin splittings many times too large.", "Without the coupling, neither edge is a threefold level that lies clear of the other bands, so no split-off energy is given.", "Spins at the valence edge: the band's two branches lie 20 meV apart. The edge lies 0.092 Å⁻¹ from the zone-boundary point k = (0, 0.5, 0.5), where time reversal makes them meet, and 5.0 meV higher than the band there. Near that point they part by 2αk, with a linear coefficient α of 0.12 eV Å along [0 1 0] and next to nothing across it. The spins keep mostly to one axis, along [1 0 0]. Their component along it makes up 100% of their squared length, with each direction of k weighted by its splitting squared. Rashba's pattern makes up 50% of the spins' squared length, with the same weights.", "Spins at the conduction edge: the band's two branches lie 14 meV apart. The edge lies 0.038 Å⁻¹ from the zone-boundary point k = (0, 0, 0.5), where time reversal makes them meet, and 2.0 meV lower than the band there. Near that point they part by 2αk, with a linear coefficient α of 0.19 eV Å along [1 0 0] and next to nothing across it. The spins keep mostly to one axis, along [0 1 0]. Their component along it makes up 97% of their squared length, with each direction of k weighted by its splitting squared. Rashba's pattern makes up 68% of the spins' squared length, with the same weights."]}, "run_times": {"this_property": ["r²SCAN single point, 2 runs (22 atoms): 20 s (30 k-points) and 49 s (120 k-points) on 4 vCPUs (AMD EPYC).", "r²SCAN single point with band energies (22 atoms, 30 k-points, bands at 72 k-points): 19 s on 16 vCPUs (AMD EPYC).", "r²SCAN single point with band energies, 2 runs (22 atoms, 30 k-points): 22 s (bands at 8 k-points) and 32 s (bands at 26 k-points) on 4 vCPUs (AMD EPYC).", "r²SCAN+SOC single point with band energies (22 atoms, 30 k-points, with a search for the band edges over many further k-points): 2.1 min on 16 vCPUs (AMD EPYC).", "Together these used 47 vCPU-minutes."]}}